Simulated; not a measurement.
{"formula": "VPt4", "space_group": "I4/m", "property": "electric field gradients and quadrupole couplings", "method": {"name": "r²SCAN", "program": "dft", "known_error": "These runs use the DFT code's usual PAW data, as the ground state did."}, "notes": ["The gradients are for atoms at rest. Vzz is the tensor's principal value of largest size. A coupling is the size of eQVzz/h, for the isotope's tabulated quadrupole moment Q (Stone, IAEA, INDC(NDS)-0833, 2021).", "Spin–orbit coupling is left out, which can move the gradients at and beside Pt. In our tests it moved some heavy elements' by next to nothing, and Bi's in Bi₂Se₃ by over half.", "We haven't compared a gradient at Pt with measurement, so the known error doesn't cover it.", "The gradients are those of the magnetic state, whose order, uneven filling of the orbitals or slight distortion can give a site a gradient or an asymmetry that the structure's symmetry forbids. Where it makes a site's atoms differ, the largest is given. An NQR line leaves out the hyperfine field of that order, which would split it.", "The remaining notes are on the crystal's structure and ground state.", "r²SCAN can give a metal moments that are too large, or that the real one lacks, and can choose the wrong order."], "caution": "Some of these results are doubtful; see the notes after them.", "structure": {"cell": {"a": 6.188, "c": 3.874}, "sites": [["V", "2a", 0, 0, 0], ["Pt", "8h", 0.2047, 0.3978, 0]], "relaxed_in": "r²SCAN", "starting_structure": "a calculated one from the Alexandria database"}, "values": {"sites": {"V": {"Vzz_1e21_V_per_m2": -0.13, "asymmetry": 0.0, "isotope": "51V", "quadrupole_coupling_size_MHz": 0.162, "highest_NQR_line_MHz": 0.035}, "Pt": {"Vzz_1e21_V_per_m2": -4.7, "asymmetry": 0.9, "Vzz_axis": "at right angles to c"}}}, "ground_state": {"method": "r²SCAN", "program": "dft", "energy_above_hull_meV_per_atom": 51, "magnetic_order": "antiferromagnetic"}, "notes_on_the_results": {"notes": ["By Löwdin's projections in the DFT code, Pt's d orbitals hold 8.95 electrons, and dxy + dx²−y² − (dxz + dyz)/2 − dz² is −0.02, with z along the axis of Vzz. These counts move charge from anions to cations, so they compare only between sites with like neighbours, and to about 0.03 electron. A positive imbalance makes Vzz more positive, but uneven p orbitals, which aren't counted, often outweigh it.", "The gradient at Pt is what is left of large parts that cancel.", "At V, a coarser mesh of k-points may change the gradient by up to a quarter, or by 0.04 × 10²¹ V/m² where it is small.", "Where the asymmetry is near 1, Vzz's sign and axis say little.", "The remaining notes are on the crystal's structure and ground state.", "A further run with spin–orbit coupling ended with markedly other moments than the ground state's, which may or may not be the coupling's doing."]}, "run_times": {"this_property": ["r²SCAN single point with electric field gradients (10 atoms, 2,662 k-points, spin-polarised): 61 s on 16 vCPUs (Intel Xeon).", "r²SCAN single point with electric field gradients on a coarser k-mesh as a check (10 atoms, 1,280 k-points, spin-polarised): 34 s on 16 vCPUs (Intel Xeon).", "r²SCAN single point, 2 runs (10 atoms, 648 k-points, spin-polarised): 29 to 38 s each on 16 vCPUs.", "Together these used 43 vCPU-minutes."]}}